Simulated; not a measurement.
{"formula": "SrSeO3", "space_group": "P2_1/c", "property": "doping limits", "method": {"name": "r²SCAN+rVV10 supercells of the charged native defects, at one k-point, corrected for their size, and set against HSE06's band edges", "program": "VASP 6.6.1, with our DFT code for the band edges and the permittivity, and pydefect 0.10.1 for the correction", "known_error": "Where two crystals' limits differed by 0.75 eV or more, the one with the lower value had reached the higher measured carrier density in 26 of 26 p-type pairs, mostly against three oxides, and 36 of 47 n-type ones, and in wide gaps the limits can be too hopeful by 0.7 eV or more."}, "notes": ["The limits are from vacancies of Sr, Se and O; the vacancy of a whole SeO₃ ion; interstitial Sr, Se and O; the antisites O on Sr, O on Se, Sr on O, Se on O, Se on Sr and Sr on Se. Net charges are in brackets, with any spin. With its electrons paired, each is taken at its usual charges, or, if it has none, at growing charges of both signs, up to one that is too great for it, and beyond 4 only as far as its ions' full charges lead. Unpaired electrons are tried where one of those states has a level for them. A listed state needn't be the defect's stable one anywhere in the gap, and at a high charge may include carriers that the host traps beside it. No molecular ion was calculated as an interstitial. The supercell has 80 atoms, and its images lie 11.4 Å apart. There, at one mean-value k-point, away from Γ, VASP relaxed 109 defect structures with PBEsol, and then, with r²SCAN+rVV10, each defect's best at each charge that it held. A relaxation stops, often at its first step in the second functional, once it is predicted to gain under 4 meV more in the first or 8 meV in the second, and that gain is counted. One that runs out of steps may have up to 50 meV left. The size correction (after Kumagai and Oba) uses a static permittivity of 9.1 to 16.7 by axis.", "A limit is the Fermi level at which the first of these native defects costs nothing, and says nothing of whether a dopant dissolves or is shallow.", "The remaining notes are on the crystal's structure and ground state.", "The gap in r²SCAN+rVV10 is typically 20 to 30% too narrow, by our tests."], "caution": "Some of these results are doubtful; see the notes after them.", "values": {"host_band_gap_eV": 5.89, "p_type_limit_above_valence_band_eV": 0.89, "n_type_limit_below_conduction_band_eV": 2.09, "growth_for_these_limits": "the best for each doping"}, "structure": {"cell": {"a": 5.706, "b": 6.486, "c": 8.132, "beta": 95.38}, "sites": [["Sr", "4e", 0.1454, 0.215, 0.1746], ["Se", "4e", 0.3424, 0.6927, 0.0823], ["O", "4e", 0.0966, 0.6584, 0.5973], ["O", "4e", 0.3539, -0.0628, 0.7657], ["O", "4e", 0.2296, 0.5087, 0.9479]], "relaxed_in": "r²SCAN+rVV10", "starting_structure": "a calculated one from the Alexandria database"}, "ground_state": {"method": "r²SCAN+rVV10", "program": "our DFT code", "energy_above_hull_meV_per_atom": 71, "magnetic_order": "none"}, "notes_on_the_results": {"notes": ["Aligned by the mean electrostatic potential, HSE06's valence-band top lies 0.63 eV below r²SCAN+rVV10's, and its conduction-band bottom 0.45 eV above r²SCAN+rVV10's, whose gap is 4.81 eV with the supercell's settings. The chemical potentials are bounded by the crystal's competing phases, calculated in our DFT code with r²SCAN+rVV10 at 0 K, and by O₂ at 1000 K and 1 bar, with free energies from CODATA and the NIST-JANAF tables. Any lower form of its own formula is ignored.", "p-type limit: 0.89 eV, counted from the valence-band top into the gap. With the Fermi level there, the O vacancy (2+) and the SeO₃ vacancy (2+) cost nothing. This is in the growth that favours p-type doping most, with chemical potentials, counted from the elements at 0 K, of −5.70 eV for Sr, −0.67 eV for Se and −1.28 eV for O, in equilibrium with solid SrSeO₄ from the Materials Project.", "In that growth, with the Fermi level at the valence-band top, the formation energies, in the order in which the donors would pin it, are −1.79 eV for the O vacancy (2+), −1.79 eV for the SeO₃ vacancy (2+), −0.65 eV for the O vacancy (+, spin 1/2), −0.92 eV for Se on O (4+), −0.97 eV for Se on O (5+, spin 1/2), −0.21 eV for interstitial Sr (2+), −0.01 eV for interstitial Se (4+), 0.08 eV for Se on Sr (2+), 0.36 eV for interstitial Se (3+, spin 1/2), 0.39 eV for Se on O (2+), 0.69 eV for Se on O (3+, spin 1/2), 2.58 eV for O on Se (2+), 4.40 eV for O on Sr (3+, spin 3/2), 1.83 eV for Se on Sr (+, spin 1/2), 2.14 eV for the SeO₃ vacancy (+, spin 1/2), 2.28 eV for Se on O (+, spin 1/2), 4.71 eV for O on Sr (2+, spin 1), 2.56 eV for O on Se (+, spin 1/2) and 5.74 eV for O on Sr (+, spin 1/2). Where a defect costs more at a greater charge, by these energies it never takes that charge with the Fermi level in the gap. For interstitial Sr (+), Sr on O (2+), Sr on O (4+), Sr on O (3+), Sr on O (+), Se on O (6+) and Se on Sr (4+) there is only a rough estimate from PBEsol, by which each would pin the Fermi level later. Around the O vacancy (2+), its nearest Se (at first 1.70 Å away) moves about 0.6 Å outwards.", "n-type limit: 2.09 eV, counted from the conduction-band bottom into the gap. With the Fermi level there, the Sr vacancy (2−) costs nothing. This is in the growth that favours n-type doping most, with chemical potentials, counted from the elements at 0 K, of −4.28 eV for Sr, −0.50 eV for Se and −1.81 eV for O, in equilibrium with solid SrSe from the Materials Project and solid SrO from the Materials Project.", "In that growth, with the Fermi level at the conduction-band bottom, the formation energies, in the order in which the acceptors would pin it, are −4.18 eV for the Sr vacancy (2−), −8.01 eV for the Se vacancy (4−), −8.76 eV for the Se vacancy (5−, spin 1/2), −3.50 eV for Sr on Se (2−), −3.47 eV for interstitial O (2−), −5.10 eV for the Se vacancy (3−, spin 1/2), −6.28 eV for O on Se (4−), −4.17 eV for O on Se (3−, spin 1/2), −4.91 eV for Se on O (4−), −2.22 eV for Se on O (2−), −2.99 eV for Se on O (3−, spin 1/2), −2.64 eV for O on Sr (3−, spin 1/2), −1.19 eV for O on Sr (2−), −0.90 eV for O on Se (2−), −0.40 eV for Se on O (−, spin 1/2), −0.32 eV for interstitial O (−, spin 1/2), −0.29 eV for Sr on Se (−, spin 1/2), 0.51 eV for the Sr vacancy (−, spin 1/2), 2.34 eV for O on Se (−, spin 1/2) and 2.85 eV for O on Sr (−, spin 1/2). For O on Sr (4−), O on Se (6−), Sr on O (2−), Sr on O (4−) and a lower form of Se on O (4−) there is only a rough estimate from PBEsol, by which each would pin the Fermi level later. Around the Sr vacancy (2−), its 8 nearest O (at first 2.51 to 3.02 Å away) move by up to 0.3 Å outwards.", "HSE06 often falls short in a gap this wide. DD-RSH-CAM, a hybrid whose exact exchange follows the crystal's screening in r²SCAN, puts the band edges 7.6 eV apart, by our DFT code and without spin–orbit coupling. In oxides that is often 0.5 eV or more too wide. With its edges in place of HSE06's, the same defects would give a p-type limit of 1.98 eV and an n-type limit of 2.73 eV. In our tests on four oxides and nitrides, published n-type limits lay within about 0.2 eV of DD-RSH-CAM's, and three p-type ones between the two hybrids'.", "Interstitial Se (6+), interstitial Se (5+), O on Sr (4+), O on Se (4+) and O on Se (3+) are left out, since each doesn't hold that charge here, and takes electrons from the valence band or from distant atoms. Whether a defect holds a charge was tested only in PBEsol or r²SCAN, so a state that is left out might be held with the Fermi level between r²SCAN's band edge and HSE06's. One of the runs for O on Sr (4−) gave no usable energy, so a cheaper form may have been missed. A hole or an electron in a wide orbital that is made of a band's own states is taken to move with that band's edge from r²SCAN to HSE06. The formation energies above include that change, which is 0.63 eV for O on Sr (+, spin 1/2).", "The remaining notes are on the crystal's structure and ground state.", "The crystal's relaxation moved far from the starting structure.", "The crystal's strongest bonds, judged by their lengths, formed layers before its relaxation, and now form a three-dimensional network.", "The crystal lies 71 meV per atom above another structure of this formula, a measured one (COD 2213989) in space group P2_1/m."]}, "run_times": {"this_property": ["Our DFT code, r²SCAN single point (20 atoms, 36 k-points): 25 s on 4 vCPUs (Intel Xeon).", "Our DFT code, r²SCAN single point (20 atoms, 126 k-points): 17 s on 16 vCPUs (Intel Xeon).", "Our DFT code, r²SCAN single point with band energies (20 atoms, 36 k-points, bands at 94 k-points): 16 s on 16 vCPUs (Intel Xeon).", "Our DFT code, r²SCAN single point with band energies, 2 runs (20 atoms): 23 s (60 k-points, bands at 4 k-points) and 28 s (36 k-points, bands at 10 k-points) on 4 vCPUs (Intel Xeon).", "Our DFT code, HSE06 single point (20 atoms, 24 k-points): 51 s on 16 vCPUs (Intel Xeon).", "Our DFT code, r²SCAN DFPT Γ-point phonons, permittivity and Born charges with their ground state (20 atoms, 36 k-points, further k-points of its own for the field's response): 45 s on 16 vCPUs (Intel Xeon).", "pydefect, finite-size charge corrections, 150 runs: 1 to 3 s each on 4 vCPUs, summing to 5.1 min.", "Our DFT code, r²SCAN DFPT permittivity and Born charges with their ground state (20 atoms, 36 k-points, further k-points of its own for the field's response): 15 s on 16 vCPUs (Intel Xeon).", "Our DFT code, RPA@r²SCAN dielectric matrix at one q-point with its ground state (20 atoms, 2 k-points, 1,250 empty bands, 150 eV screening cutoff): 36 s on 16 vCPUs (Intel Xeon).", "Our DFT code, DD-RSH-CAM single point (20 atoms, 24 k-points): 51 s on 16 vCPUs (Intel Xeon).", "Our DFT code, DD-RSH-CAM's screened stand-in single point with band energies (20 atoms, 24 k-points, bands at 1 k-point): 74 s on 16 vCPUs (Intel Xeon).", "Its runs, timed or not, include those on the perfect crystal, and any on an element, but not those behind its hull of competing phases."]}}